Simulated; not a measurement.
{"formula": "Hf4ZnGa10Al", "space_group": "P4mm", "property": "plasma frequency and Fermi velocity", "method": {"name": "r²SCAN", "program": "The DFT code and BoltzTraP2 26.3.1", "known_error": "In our tests on 28 metals, its plasma frequencies missed the measured ones by 13% in the median and were mostly too high, most of all in the magnets Fe and FeSn, at 1.7 and 2.6 times the measured."}, "notes": ["BoltzTraP2 interpolated the bands from 98 irreducible k-points. The sums over the Fermi surface are at 300 K, without spin–orbit coupling. The plasma frequency is Drude's, unscreened. All electrons are taken to have one mean free path λ, which isn't calculated. Correlations that make electrons heavier are left out."], "values": {"plasma_frequency_eV": 4.52, "rms_fermi_velocity_1e5_m_per_s": 7.75, "resistivity_times_mean_free_path_1e-16_ohm_m2": 20.0, "lowest_plasma_frequency_eV": 3.17, "highest_plasma_frequency_eV": 5.07, "resistivity_times_mean_free_path_along_best_axis_1e-16_ohm_m2": 15.9, "resistivity_times_mean_free_path_along_worst_axis_1e-16_ohm_m2": 41.6}, "structure": {"cell": {"a": 3.942, "c": 17.108}, "sites": [["Hf", "1a", 0, 0, 0], ["Hf", "1a", 0, 0, 0.2357], ["Hf", "1b", 0.5, 0.5, 0.5007], ["Hf", "1b", 0.5, 0.5, 0.7364], ["Zn", "1a", 0, 0, 0.4955], ["Ga", "1a", 0, 0, 0.7388], ["Ga", "1b", 0.5, 0.5, 0.2473], ["Ga", "2c", 0.5, 0, 0.1175], ["Ga", "2c", 0.5, 0, 0.373], ["Ga", "2c", 0.5, 0, 0.6157], ["Ga", "2c", 0.5, 0, 0.8696], ["Al", "1b", 0.5, 0.5, 0.9936]], "relaxed_in": "r²SCAN", "starting_structure": "a calculated one, made by putting other elements into a structure from the Materials Project or the Crystallography Open Database and relaxing it with the learned potential PET-OMat"}, "ground_state": {"method": "r²SCAN", "program": "dft", "energy_above_hull_meV_per_atom": 24, "magnetic_order": "none"}, "notes_on_the_results": {"notes": ["The plasma frequency is 5.07 eV in the ab plane and 3.17 along c, with a root mean square of 4.52. On their own k-mesh, these sums have 0.22 states per eV and atom at the Fermi level.", "The resistivity times λ is 15.9 × 10⁻¹⁶ Ω m² in the ab plane and 41.6 along c, with a harmonic mean of 20.0."]}, "run_times": {"this_property": ["r²SCAN single point with band energies, 3 runs (16 atoms, 196 k-points): from 15 s (bands at 44 k-points) to 2.0 min (bands at 320 k-points) on 16 vCPUs, summing to 2.6 min.", "BoltzTraP2, band interpolation and Boltzmann transport, 2 runs (16 atoms, 7 bands): 6 s (98 irreducible k-points) and 7 s (44 irreducible k-points) on 4 vCPUs (AMD EPYC).", "Together these used 43 vCPU-minutes."]}}